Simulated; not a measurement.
{"formula": "PbCoPuO6", "space_group": "P-31c", "property": "magnetic ground state among collinear orders", "method": {"name": "r²SCAN+U (U = 2.3 eV on Co)", "program": "dft", "known_error": "On oxides and halides with a U in our tests, it told rightly whether a magnet has a net moment or is an antiferromagnet in 158 of 184, missed measured ordered moments by 0.3 μB on average, and gave an order to 10 of 11 that really have none."}, "notes": ["The moments are spins alone, and a site's is that within a sphere whose radius is about 0.4 of its atom's shortest bond.", "The values with spin–orbit coupling rest on a further run, with no atom moved and the spins started along c. All the others leave it out. A small change in an actinide's spin doesn't show that the coupling matters little.", "A partly filled 5f shell has several states in r²SCAN, and a calculation can end in one that is up to 0.1 eV per atom above the lowest, with another gap and another ranking of the magnetic orders.", "The moments on plutonium are the spins alone, without the orbital moment, which opposes the spin and is usually as large or larger. The real moments on plutonium, and their order, may be quite different, or they may vanish.", "r²SCAN puts the filled 5f levels of plutonium too high and the empty ones too low, so the real gap may be much wider than r²SCAN's, as it was by 1.5 to 2 eV in our tests of three dioxides.", "With spin–orbit coupling a gap in r²SCAN+U is usually too narrow, so it needn't be nearer the real one than the gap without."], "caution": "Some of these results are doubtful; see the notes after them.", "structure": {"cell": {"a": 5.129, "c": 10.995}, "sites": [["Pb", "2b", 0, 0, 0], ["Co", "2c", "1/3", "2/3", 0.25], ["Pu", "2d", "2/3", "1/3", 0.25], ["O", "12i", 0.0134, 0.3728, 0.151]], "relaxed_in": "r²SCAN+U (U = 2.3 eV on Co)", "starting_structure": "a calculated one from the Alexandria database"}, "values": {"magnetic_order": "antiferromagnetic", "kind_of_order_is_decided_in_this_method": true, "net_moment_μB_per_formula_unit": 0.0, "site_moments_μB": {"Pu": [1.22, -1.22], "O": [0.07, -0.07]}, "with_spin_orbit": {"sizes_of_spin_moments_μB": {"Pu": 1.1}}, "without_it_on_the_same_k_points": {"sizes_of_spin_moments_μB": {"Pu": 1.22}}, "list_of_orders": [{"order": "the ground state's order (spins opposed in none of the Pu–Pu pairs at 5.13 Å and all at 6.24 Å)", "energy_meV_per_magnetic_atom": -0.8}, {"order": "spins opposed in 2/3 of the Pu–Pu pairs at 5.13 Å and 1/3 at 6.24 Å", "energy_meV_per_magnetic_atom": -0.5}, {"order": "spins opposed in none of the Pu–Pu pairs at 5.13 Å and half at 6.24 Å", "energy_meV_per_magnetic_atom": -0.4}, {"order": "spins opposed in 2/3 of the Pu–Pu pairs at 5.13 Å and half at 6.24 Å", "energy_meV_per_magnetic_atom": -0.2}, {"order": "parallel spins", "energy_meV_per_magnetic_atom": 0}]}, "ground_state": {"method": "r²SCAN+U", "program": "dft", "energy_above_hull_meV_per_atom": 89}, "notes_on_the_results": {"notes": ["By their coarse meshes of k-points, the list's energies can be several meV off.", "The lowest orders that were compared lie within 1 meV per magnetic atom of each other, so in this method the crystal would order only below about 10 K, if at all, unless other pairs of spins couple more strongly.", "Spins are parallel out to 5.13 Å, and opposed in all of the Pu–Pu pairs at 6.24 Å and in all at 8.08 Å. The spins form alternating (001) layers, 5.5 Å apart.", "This is the lowest state found from 12 collinear starts. The list's distances and energies, per Pu, are from rougher runs with fewer k-points, on the structure relaxed from parallel spins. With the full k-points, and relaxed only where that promised a gain, this state lies 0.8 meV per Pu below parallel spins. Relaxing this order promised next to no gain, so its structure is the one to which the parallel start relaxed. The list leaves out further states, from +0.1 up.", "A run that starts from free atoms' orbitals, with high parallel spins, ends instead in another insulating state with moments of 2.9 μB. That lies 86 meV per atom above the lowest state that a search of the orbitals finds, with both on a starting guess that a learned potential had relaxed and DFT hadn't."]}}